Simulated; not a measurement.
{"formula": "Ba2MgZn2", "space_group": "C2/c", "property": "optical response and colour of a metal", "method": {"name": "r²SCAN", "program": "dft", "known_error": "In our tests on 21 metals, its reflectance near 633 nm missed the measured one by 4 percentage points in the median, but by 19 to 28 in copper, TiN and AuAl₂, and in an earlier test by 38 in VN."}, "notes": ["The spectrum is that of independent particles, without local fields or spin–orbit coupling. The free electrons' damping isn't calculated, but taken as 0.1 eV. The transitions between bands are smeared by 0.1 eV, and their lifetimes, which would smooth peaks and dips, are left out.", "A reflectance is a flat surface's at normal incidence, and the colour is that of its mirror reflection in daylight. They and ε are means over polarisations. The film is free-standing and has that mean ε, and the sunlight is AM1.5G. The sphere is far smaller than the wavelength, and a value for a range is a mean over photon energy.", "The lowest plasmon is taken as the first energy at which ε₁ rises through zero with an ε₂ under 2, or under 5 if that zero is sharp. The strongest peak of energy loss can lie far higher. Over 8 eV ε₁ often grazes zero, so the plasmon can be many eV wide, and another zero could have counted. Its energy hasn't been tested against measurement."], "structure": {"cell": {"a": 11.152, "b": 6.505, "c": 9.271, "beta": 104.22}, "sites": [["Ba", "8f", 0.1436, 0.1617, 0.1413], ["Mg", "4e", 0, 0.6269, 0.25], ["Zn", "8f", 0.1501, 0.3487, 0.4993]], "relaxed_in": "r²SCAN", "starting_structure": "a calculated one from the Alexandria database"}, "values": {"unscreened_plasma_energy_of_free_electrons_eV": 2.5, "least_unscreened_plasma_energy_over_polarisations_eV": 2.22, "polarisation_of_plasmon_and_onset": "in the direction in which the crystal conducts best", "lowest_plasmon_eV": 9.18, "interband_onset_eV": null, "reflectance_percent": {"450 nm": 49, "550 nm": 59, "633 nm": 67, "650 nm": 68}, "permittivity_at_633_nm": {"ε1": -9.6, "ε2": 9.6}, "interband_ε2": {"0.5 eV": 77, "0.75 eV": 53, "1 eV": 35, "1.25 eV": 28, "1.5 eV": 20, "2 eV": 9.0, "3 eV": 6.7, "5 eV": 3.3}, "plasmonic_quality_−ε1/ε2_at_633_nm": 1.0, "colour_CIELAB": {"L*": 82, "a*": 2, "b*": 10, "C*": 10}, "sunlight_absorbed_by_an_opaque_piece_percent": 35, "daylight_through_a_10_nm_film_percent": 45, "width_of_hyperbolic_range_eV": 0.0, "absorption_of_a_small_sphere_in_water_um2_per_um3": {"400 to 700 nm": 33, "700 to 1350 nm": 5.2}, "mean_interband_ε2_from_800_to_2500_nm": 40}, "ground_state": {"method": "r²SCAN", "program": "dft", "energy_above_hull_meV_per_atom": 36, "magnetic_order": "none"}, "notes_on_the_results": {"notes": ["The free electrons' plasma energy is 2.50 eV (2.8 at 37° from c, 2.4 at 52° from a and 2.2 along b). The plasmon is given for light polarised in the direction in which the crystal conducts best. With the transitions between bands, the lowest plasmon lies at 9.18 eV, where that polarisation's ε₁ rises through zero and ε₂, with the free electrons' part, is 0.49.", "For light polarised in the direction in which the crystal conducts best, the ε₂ of the transitions between bands is already over 1 at 0.3 eV, the lowest energy that is looked at, so no onset is given. A clear window, in which it stays under 1 just above the plasmon, is looked for only where the plasmon lies under 5 eV.", "At 633 nm, by axis, ε is −14 + 11i along a, −8.9 + 9.8i along b and −6.3 + 7.9i perpendicular to the ab plane. Depending on the polarisation, the reflectance runs from 62 to 73%, a contrast of 11 points.", "The absorption of a small sphere of it in water has no strong, clear peak between 0.5 and 5 eV, but rises to 132 μm² per μm³ by 5 eV. The sphere's plasmon needs ε₁ near −3.5 and a small ε₂."]}, "run_times": {"this_property": ["r²SCAN single point with independent-particle optics (10 atoms, 196 k-points, 164 bands, k·p interpolation between the k-points): 73 s on 16 vCPUs (AMD EPYC)."]}}